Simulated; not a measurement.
{"formula": "InSnF3", "space_group": "Cmc2_1", "property": "phonon spectrum", "method": {"name": "harmonic phonons by finite displacements in r²SCAN+rVV10", "program": "Our DFT code for the forces and phonopy 4.13 for the interpolation, with our own scripts for the force constants and sums", "known_error": "In our tests of r²SCAN, 11 of 136 crystals with a measured structure had an imaginary mode, and in 7 crystals whose lowest mode was at 20i to 73i cm⁻¹, VASP's lay within 9 cm⁻¹ of it."}, "notes": ["The force constants are from frozen waves at 6 distinct wavevectors, on a superlattice that is at least 7 Å across.", "The LO–TO splitting is from Born charges and ε∞ found by perturbation theory in our DFT code with r²SCAN.", "The optical frequencies at Γ are without the shift of the longitudinal modes.", "The zone's boundary is listed only where a wave doubles the cell.", "The dispersion's lines are in the reciprocal axes of the conventional cell, and run from Γ up to the wave that doubles the primitive cell. A point with * is interpolated, which is least sure for the lowest branches, and can make a real mode imaginary. At ζ = 0 the longitudinal modes have their shift for that direction. On a superlattice under 10 Å across, a low mode with * can be off by half or more, as one was in our test of HfVGe.", "A negative frequency is an imaginary one.", "Wavevectors q are in the reciprocal axes of the conventional cell. After ≡ comes the shortest equivalent one.", "The values leave out spin–orbit coupling.", "The remaining notes are on the crystal's structure and ground state.", "The gap of a halide in r²SCAN+rVV10 is typically 25 to 35% too narrow, by our tests."], "caution": "Some of these results are doubtful; see the notes after them.", "structure": {"cell": {"a": 3.629, "b": 15.592, "c": 6.467}, "sites": [["In", "4a", 0, 0.1536, 0], ["Sn", "4a", 0, 0.413, 0.0034], ["F", "4a", 0, -0.0005, 0.5759], ["F", "4a", 0, 0.1676, 0.6311], ["F", "4a", 0, 0.4224, 0.3292]], "relaxed_in": "r²SCAN+rVV10", "starting_structure": "a calculated one from the Alexandria database"}, "values": {"has_imaginary_modes": true, "most_imaginary_frequency_cm-1": -81, "most_imaginary_at": "q = (1/2, 1/2, 0)", "highest_frequency_cm-1": 439, "optical_frequencies_at_gamma_cm-1": [-78, -61, 29, 37, 54, 80, 92, 98, 113, 122, 135, 140, 147, 189, 203, 210, 223, 230, 237, 244, 269, 273, 284, 293, 320, 370, 373], "highest_longitudinal_frequency_at_gamma_cm-1": 439, "frequencies_at_zone_boundary_cm-1": {"q = (1/2, 1/2, 0)": [-81, -77, 46, 54, 56, 67, 73, 78, 84, 104, 109, 137, 140, 145, 155, 158, 187, 194, 196, 200, 201, 215, 225, 232, 271, 285, 297, 328, 357, 385], "q = (1/2, 1/2, 1/2)": [-78, -78, 50, 50, 55, 55, 80, 80, 89, 89, 118, 118, 146, 146, 153, 153, 192, 192, 207, 207, 214, 214, 232, 232, 244, 244, 320, 320, 372, 372], "q = (1, 0, 0) ≡ (0, 1, 0)": [-75, -61, -20, 22, 34, 39, 46, 50, 80, 89, 97, 114, 118, 137, 146, 147, 208, 210, 221, 224, 241, 250, 256, 277, 277, 283, 292, 359, 370, 385], "q = (0, 0, 1/2)": [-65, -65, 18, 18, 46, 46, 46, 46, 86, 86, 96, 96, 133, 133, 144, 144, 192, 192, 217, 217, 242, 242, 274, 274, 278, 278, 307, 307, 415, 415], "q = (1, 0, 1/2) ≡ (0, 1, 1/2)": [-65, -65, 31, 31, 47, 47, 51, 51, 84, 84, 96, 96, 126, 126, 150, 150, 211, 211, 216, 216, 244, 244, 271, 271, 279, 279, 308, 308, 413, 413]}, "dispersion_cm-1": {"(ζ, 0, 0)": {"ζ = 0": [-61, 0, 0, 0, 29, 37, 52, 54, 92, 98, 113, 122, 135, 140, 147, 189, 203, 210, 222, 230, 237, 244, 266, 269, 273, 286, 293, 320, 370, 373], "ζ = 1/2*": [-81, -77, 46, 54, 56, 66, 73, 79, 83, 104, 109, 137, 141, 145, 155, 158, 189, 190, 199, 199, 206, 213, 224, 233, 270, 285, 298, 328, 357, 384], "ζ = 1": [-75, -61, -20, 22, 34, 39, 46, 50, 80, 89, 97, 114, 118, 137, 146, 147, 208, 210, 221, 224, 241, 250, 256, 277, 277, 283, 292, 359, 370, 385]}, "(0, ζ, 0)": {"ζ = 0": [-78, -61, 0, 0, 0, 31, 37, 54, 80, 92, 100, 113, 122, 140, 146, 150, 189, 210, 223, 230, 236, 244, 257, 273, 284, 284, 293, 361, 370, 385], "ζ = 1/2*": [-76, -61, -15, 14, 24, 35, 42, 52, 80, 91, 99, 113, 120, 139, 145, 148, 198, 210, 222, 227, 241, 242, 258, 275, 281, 284, 292, 360, 370, 385], "ζ = 1": [-75, -61, -20, 22, 34, 39, 46, 50, 80, 89, 97, 114, 118, 137, 146, 147, 208, 210, 221, 224, 241, 250, 256, 277, 277, 283, 292, 359, 370, 385]}, "(0, 0, ζ)": {"ζ = 0": [-78, -61, 0, 0, 0, 29, 39, 54, 80, 92, 98, 122, 129, 135, 141, 147, 192, 203, 210, 223, 237, 239, 269, 273, 279, 284, 300, 320, 373, 439], "ζ = 1/4*": [-73, -62, -12, 23, 26, 38, 41, 53, 83, 88, 93, 114, 131, 134, 142, 146, 191, 198, 212, 221, 240, 241, 273, 274, 275, 282, 303, 314, 388, 434], "ζ = 1/2": [-65, -65, 18, 18, 46, 46, 46, 46, 86, 86, 96, 96, 133, 133, 144, 144, 192, 192, 217, 217, 242, 242, 274, 274, 278, 278, 307, 307, 415, 415]}}, "density_of_states": {"bin_width_cm-1": 25, "percent_of_modes": [2, 8, 8, 11, 5, 9, 5, 8, 10, 7, 5, 6, 4, 1, 2, 4, 1, 0], "percent_imaginary": 5.3}, "mean_frequency_cm-1": null, "zero_point_energy_meV_per_atom": null, "vibrational_entropy_J_per_K_mol_atoms": null, "isochoric_heat_capacity_J_per_K_mol_atoms": null}, "ground_state": {"method": "r²SCAN+rVV10", "program": "our DFT code", "energy_above_hull_meV_per_atom": 116, "magnetic_order": "none"}, "notes_on_the_results": {"notes": ["There are imaginary modes at 6 of the 6 wavevectors that were calculated. The lowest calculated mode is 81i cm⁻¹ at q = (1/2, 1/2, 0). It has 69% of its kinetic energy on F and 24% on Sn. F moves furthest. So the crystal would distort at 0 K, unless zero-point motion prevents it. Heat can make such a structure stable, which harmonic phonons can't show.", "The sums over the modes don't count as values, since they need every mode to be real. With every imaginary mode, which is 5.3% of all, taken as a real one of the same size, the sums over the zone give a mean frequency of 169 cm⁻¹, a zero-point energy of 31.5 meV per atom, and at 298 K an entropy of 37.1 and a heat capacity of 23.2 J/(K·mol of atoms).", "The remaining notes are on the crystal's structure and ground state.", "The crystal's relaxation moved far from the starting structure."]}, "run_times": {"this_property": ["Our DFT code, r²SCAN+rVV10 single point, 81 runs: from 6 s (10 atoms, 128 k-points) to 42 s (20 atoms, 64 k-points) on 16 vCPUs, summing to 20 min.", "Our DFT code, r²SCAN DFPT permittivity and Born charges with their ground state (10 atoms, 120 k-points, further k-points of its own for the field's response): 17 s on 16 vCPUs (AMD EPYC).", "phonopy, phonon spectrum and thermal properties from given force constants (10 atoms): 3 s on 4 vCPUs (Intel Xeon).", "phonopy, phonon density of states from given force constants (10 atoms): 2 s on 4 vCPUs (AMD EPYC).", "phonopy, phonon dispersion from given force constants (10 atoms): 2 s on 4 vCPUs (Intel Xeon).", "Together these used 5.4 vCPU-hours."]}}